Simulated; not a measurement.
{"formula": "Cr2Rh3", "space_group": "I4/mmm", "property": "electric field gradients and quadrupole couplings", "method": {"name": "r²SCAN", "program": "dft", "known_error": "In our tests on 74 crystals, none a known magnet or with a U, 83 quadrupole couplings lay typically 10% from the measured ones, but small ones can be far off, and in four salts with nearly degenerate d orbitals Fe's Mössbauer splittings were mostly 1.6 to 3 times too large."}, "notes": ["The gradients are for atoms at rest. Vzz is the tensor's principal value of largest size. A coupling is the size of eQVzz/h, for the isotope's tabulated quadrupole moment Q (Stone, IAEA, INDC(NDS)-0833, 2021). A site's number counts its element's sites in the structure's order.", "The gradients are those of the magnetic state, whose order, uneven filling of the orbitals or slight distortion can give a site a gradient or an asymmetry that the structure's symmetry forbids. Where it makes a site's atoms differ, the largest is given. An NQR line leaves out the hyperfine field of that order, which would split it.", "The remaining notes are on the crystal's structure and ground state.", "r²SCAN puts the magnetic metals Cr, Fe and Co too low in energy beside many of their compounds, so one that has been made can seem unstable, most of all where that element is among its competing phases.", "r²SCAN can give a metal moments that are too large, or that the real one lacks, and can choose the wrong order.", "r²SCAN's large moments on Cr made several metals' volumes over 5% too large in our tests."], "caution": "Some of these results are doubtful; see the notes after them.", "structure": {"cell": {"a": 2.695, "c": 18.638}, "sites": [["Cr", "4e", 0, 0, 0.4008], ["Rh", "2a", 0, 0, 0], ["Rh", "4e", 0, 0, 0.1976]], "relaxed_in": "r²SCAN", "starting_structure": "a calculated one from the Alexandria database"}, "values": {"sites": {"Cr": {"Vzz_1e21_V_per_m2": -1.38, "asymmetry": 0.03, "Vzz_axis": "along c", "isotope": "53Cr", "quadrupole_coupling_size_MHz": 5.01, "highest_NQR_line_MHz": 2.5}, "Rh1": {"Vzz_1e21_V_per_m2": 3.62, "asymmetry": 0.02}, "Rh2": {"Vzz_1e21_V_per_m2": 1.08, "asymmetry": 0.58}}}, "ground_state": {"method": "r²SCAN", "program": "dft", "energy_above_hull_meV_per_atom": 30, "magnetic_order": "antiferromagnetic"}, "notes_on_the_results": {"notes": ["By Löwdin's projections, Cr's d orbitals hold 4.95 electrons, and dxy + dx²−y² − (dxz + dyz)/2 − dz² is +0.02, with z along the axis of Vzz. These counts move charge from anions to cations, so they compare only between sites with like neighbours, and to about 0.03 electron. A positive imbalance makes Vzz more positive, but uneven p orbitals, which aren't counted, often outweigh it.", "At Rh1 and Rh2, a coarser mesh of k-points may change the gradient by up to a quarter, or by 0.04 × 10²¹ V/m² where it is small."]}, "run_times": {"this_property": ["r²SCAN single point with electric field gradients, 2 runs (10 atoms, spin-polarised): 38 s (1,512 k-points) and 62 s (3,000 k-points) on 16 vCPUs (AMD EPYC).", "r²SCAN single point (10 atoms, 640 k-points, spin-polarised): 32 s on 16 vCPUs (AMD EPYC).", "Together these used 35 vCPU-minutes."]}}